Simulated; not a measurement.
{"formula": "H3BO3", "space_group": "P-1", "property": "band gap", "method": {"name": "HSE06, without phonons or spin–orbit coupling, but for the values that name the coupling", "program": "dft", "known_error": "In our tests on crystals of molecules or rare-gas atoms, HSE06's gap was 2 to 4.6 eV narrower than our G₀W₀'s and 3.8 narrower than one measured band gap, though 0.3 above one edge of absorption."}, "notes": ["HSE06's band edges were sought on its k-mesh, at points where the ground state's bands lie at or near their edges, and where its own levels pointed to a narrower gap. So a place that symmetry doesn't fix is usually taken from those bands, and is only rough.", "Coordinates of k are in the reciprocal axes of the conventional cell."], "values": {"band_gap_eV": 8.18, "gap_type": "indirect", "valence_top_at": "near k = (0.03, 0.17, −0.39)", "conduction_bottom_at": "Γ", "least_direct_gap_eV": 8.24, "least_direct_gap_at": "Γ", "band_gap_with_spin_orbit_eV": 8.18}, "structure": {"cell": {"a": 6.037, "b": 6.93, "c": 6.956, "alpha": 119.68, "beta": 92.17, "gamma": 102.5}, "sites": [["H", "2i", 0.2345, 0.2669, 0.0206], ["H", "2i", 0.239, 0.0511, 0.4549], ["H", "2i", 0.2536, 0.693, 0.1641], ["H", "2i", 0.2544, 0.9111, 0.7308], ["H", "2i", 0.2573, 0.3457, 0.3848], ["H", "2i", 0.2596, 0.622, 0.8051], ["B", "2i", 0.2327, 0.3103, 0.7593], ["B", "2i", 0.2669, 0.6535, 0.4288], ["O", "2i", 0.2204, 0.1783, 0.8554], ["O", "2i", 0.2354, 0.2142, 0.5339], ["O", "2i", 0.2455, 0.5399, 0.8885], ["O", "2i", 0.2603, 0.7804, 0.3288], ["O", "2i", 0.2712, 0.7524, 0.655], ["O", "2i", 0.2658, 0.4269, 0.301]], "relaxed_in": "r²SCAN+rVV10", "starting_structure": "a calculated one from the Materials Project"}, "ground_state": {"method": "r²SCAN+rVV10", "program": "dft", "energy_above_hull_meV_per_atom": 0, "band_gap_eV": 6.84, "magnetic_order": "none"}, "notes_on_the_results": {"notes": ["Spin–orbit coupling doesn't change the gap in r²SCAN on this structure, and so is taken not to change HSE06's."]}, "run_times": {"this_property": ["HSE06 single point with band energies (28 atoms, 3×3×3 k-mesh, bands at 9 k-points): 15 s on 16 vCPUs (AMD EPYC).", "r²SCAN single point, 2 runs (28 atoms): 3 s (48 k-points) and 10 s (180 k-points) on 16 vCPUs (AMD EPYC).", "r²SCAN single point with band energies, 2 runs (28 atoms, 48 k-points): 6 s (bands at 143 k-points) and 6 s (bands at 53 k-points) on 16 vCPUs (AMD EPYC).", "r²SCAN+SOC single point with band energies (28 atoms, 48 k-points, with a search for the band edges over many further k-points): 13 s on 16 vCPUs (AMD EPYC).", "Together these used 14 vCPU-minutes.", "Of these, the runs added for a study of the band edges with spin–orbit coupling (methods run: r²SCAN, r²SCAN+SOC) used 10 vCPU-minutes.", "A calculation may also rest on runs that weren't added for it."]}}